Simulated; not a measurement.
{"formula": "BeGeP2", "space_group": "I-42d", "property": "point defect", "of": {"defect": "Li on Be's site"}, "method": {"name": "r²SCAN supercell at one k-point, searched from several starting structures in PBEsol, corrected for its size, and set against HSE06's band edges", "program": "VASP 6.6.1, with our DFT code for the band edges and the permittivity, and pydefect 0.10.1 for the correction", "known_error": "Twenty-four acceptors' levels were 0.26 eV from measured ones on average, and mostly too deep; formation energies were 0.5 eV off for Schottky and Frenkel pairs, nearly all in halides, and a like calculation of neutral oxygen vacancies was 0.8 eV off."}, "notes": ["Charges from +1 to −1 were calculated, in a supercell of 48 atoms whose images lie 9.7 Å apart. There, at one mean-value k-point, away from Γ, VASP relaxed six defect structures with PBEsol, and then, with r²SCAN, the best at each charge that the defect held. A relaxation stops, often at its first step in the second functional, once it is predicted to gain under 4 meV more in the first or 8 meV in the second, and that gain is counted. One that runs out of steps may have up to 50 meV left. The size correction (after Kumagai and Oba) uses a static permittivity of 10.6 to 10.9 by axis.", "Only the nearest neighbours are listed, so longer bonds may be left out.", "The remaining notes are on the crystal's structure and ground state.", "The gap in r²SCAN is typically 20 to 30% too narrow, by our tests."], "caution": "Some of these results are doubtful; see the notes after them.", "values": {"host_band_gap_eV": 1.62, "stable_charges": [0, -1], "transition_levels": [{"charges": "0/-1", "above_valence_band_eV": 0.06, "below_conduction_band_eV": 1.56, "kind": "shallow acceptor"}], "formation_energy_with_fermi_level_at_valence_band_top_eV": {"0": 1.75, "-1": 1.8}, "formation_energy_with_fermi_level_in_mid_gap_eV": 0.99, "growth_for_these_energies": {"favours_the_defect": "most", "chemical_potentials_from_elements_at_0_K_eV": {"Li": -1.1, "Be": -1.04}, "in_equilibrium_with": ["elemental Ge", "solid LiP₂ (structure by analogy)"]}}, "structure": {"cell": {"a": 5.185, "c": 10.399}, "sites": [["Be", "4a", 0, 0, 0], ["Ge", "4b", 0, 0, 0.5], ["P", "8d", 0.2245, 0.25, 0.125]], "relaxed_in": "r²SCAN", "starting_structure": "a calculated one from the Materials Project"}, "ground_state": {"method": "r²SCAN", "program": "our DFT code", "energy_above_hull_meV_per_atom": 0, "magnetic_order": "none"}, "notes_on_the_results": {"notes": ["Aligned by the mean electrostatic potential, HSE06's valence-band top lies 0.29 eV below r²SCAN's, and its conduction-band bottom 0.17 eV above r²SCAN's, whose gap is 1.16 eV with the supercell's settings. Unless it is said below, a deep level stays put while those edges move, so its depth changes by that edge's shift.", "The level (0/−1) is shallow: no deeper state of its hole was found by a search that began in PBEsol, and a hydrogen-like model with a calculated band mass of 0.46 free-electron masses binds it by roughly 0.055 eV.", "At a charge of −1, it has 4 P at 2.30 Å, where Be had 4 P at 2.17 Å.", "With the Fermi level at the valence-band top, the formation energy is 2.36 eV at a charge of +1. By these runs that charge is never stable, and in a larger cell the defect may not keep it."]}, "run_times": {"this_property": ["Our DFT code, r²SCAN single point (8 atoms, 75 k-points): 6 s on 4 vCPUs (AMD EPYC).", "Our DFT code, HSE06 single point with band energies (8 atoms, 147 k-points, bands at 1 k-point): 7.2 min on 16 vCPUs (AMD EPYC).", "Our DFT code, r²SCAN single point with band energies (8 atoms, 147 k-points, bands at 4 k-points): 7 s on 4 vCPUs (AMD EPYC).", "Our DFT code, r²SCAN DFPT Γ-point phonons, permittivity and Born charges with their ground state (8 atoms, 147 k-points, further k-points of its own for the field's response): 70 s on 4 vCPUs (Intel Xeon Platinum 8488C).", "pydefect, finite-size charge corrections, 6 runs: 2 to 3 s each on 4 vCPUs (AMD EPYC), summing to 14 s.", "Its runs, timed or not, include those on the perfect crystal, and any on an element, but not those behind its hull of competing phases."]}}